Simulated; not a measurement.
{"formula": "RhSbSe3", "space_group": "Pnma", "property": "refractive index and optical absorption", "method": {"name": "r²SCAN by independent particles, moved to HSE06's gap, without excitons, local fields, phonons or spin–orbit coupling", "program": "dft", "known_error": "In our tests on 54 crystals with direct gaps over 1.2 eV, it missed the refractive index measured below the gap by 3% on average, while Abbe numbers were about a quarter too high, and absorption near the edge was often only half the measured."}, "notes": ["If p, d or f levels of Sb form a band edge, spin–orbit coupling mixes them, which can brighten a weak or forbidden transition, though not one that parity forbids, and can shrink the spread between polarisations.", "The onsets share the error of HSE06's gap. In our tests on 13 compounds of Ru, Rh or Os without moments, to which it gave under 2.3 eV, HSE06's gap was always wider than the measured one, by 0.35 eV on average.", "Coordinates of k are in the reciprocal axes of the conventional cell."], "caution": "Some of these results are doubtful; see the notes after them.", "values": {"refractive_index_at_long_wavelengths": 4.11, "electronic_permittivity": 16.9, "refractive_index_at_589_nm": 5.04, "refractive_index_at_589_nm_by_polarisation": {"along a": 4.67, "along b": 5.83, "along c": 4.64}, "birefringence_at_long_wavelengths": 0.225, "birefringence_at_589_nm": 1.191, "abbe_number": null, "onset_of_direct_absorption_at_1_per_μm_eV": 1.51, "onset_above_band_gap_eV": 0.5, "onset_of_direct_absorption_at_10_per_μm_eV": 1.61, "direct_absorption_at_589_nm_per_μm": 47, "efficiency_of_an_ideal_solar_cell_0.5_μm_thick_by_direct_absorption_percent": 20.0}, "structure": {"cell": {"a": 9.211, "b": 3.828, "c": 13.118}, "sites": [["Rh", "4c", 0.1635, 0.25, 0.047], ["Sb", "4c", 0.013, 0.25, 0.666], ["Se", "4c", 0.1752, 0.25, 0.4911], ["Se", "4c", 0.2963, 0.25, 0.2111], ["Se", "4c", 0.4948, 0.25, 0.602]], "relaxed_in": "r²SCAN", "starting_structure": "a calculated one from the Alexandria database"}, "ground_state": {"method": "r²SCAN", "program": "dft", "energy_above_hull_meV_per_atom": 24, "magnetic_order": "none"}, "notes_on_the_results": {"notes": ["Every transition is moved up by 0.43 eV, which makes the least direct gap 1.34 eV, as in HSE06. The band gap in HSE06 is 1.01 eV, and without phonons nothing is absorbed between the two.", "The transition across r²SCAN's least direct gap, at a point near k = (0, 0, 0.29), is weak: its Kane energy 2|p|²/m is 0.48 eV, as a mean over polarisations (0.00 along a, 0.00 along b and 1.5 along c). The first transition at that point whose mean Kane energy is 1 eV or more lies 0.40 eV higher.", "Some polarisation reaches 1 per μm at 1.39 eV, and at 1.55 eV all of them do, a spread of 0.16 eV. By axis, it is first reached at 1.52 eV along a, 1.55 eV along b and 1.39 eV along c.", "Up to 8 eV, the mean ε₂, smoothed by 0.1 eV, has a peak of 24 at 2.4 eV.", "Light of 589 nm lies above the direct gap, so the index there is the real part of a complex one, which we haven't tested and which can change fast with the wavelength. The mean index doesn't rise from 656 nm to 486, where it is 5.42 and 4.09, so it has no Abbe number.", "Sunlight (AM1.5G) offers 47.7 mA/cm² above the band gap of 1.01 eV, of which a film 500 nm thick on a mirror, with no reflection at its front, absorbs 30.8 by direct transitions. With only the radiative loss of a perfect absorber with that gap, a film's efficiency would be 20.0%. With so indirect a gap a real film also absorbs with a phonon's help, as silicon does, and could be far more efficient.", "Spin–orbit coupling, which is left out, narrows the least direct gap by 0.05 eV, and may move the onsets by as much.", "The remaining notes are on the crystal's structure and ground state.", "Without spin–orbit coupling, a narrow gap in r²SCAN of a compound of Sb, Te, Hg or Tl can be too wide as well as too narrow."]}, "run_times": {"this_property": ["HSE06 single point with band energies (20 atoms, 32 k-points, bands at 8 k-points): 40 s on 32 vCPUs (AMD EPYC).", "HSE06 single point (20 atoms, 32 k-points): 28 s on 32 vCPUs (AMD EPYC).", "r²SCAN single point with independent-particle optics (20 atoms, 72 k-points, 266 bands, k·p interpolation between the k-points): 3.0 min on 4 vCPUs (Intel Xeon).", "r²SCAN single point with independent-particle optics (20 atoms, 72 k-points, 1 k-point for the optics, 50 empty bands): 89 s on 4 vCPUs (Intel Xeon).", "Together these used 54 vCPU-minutes."]}}